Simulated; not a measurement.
{"formula": "Ba3BPS7", "space_group": "Pnma", "property": "electronic permittivity and Born charges", "method": {"name": "HSE06 perturbation theory, with the ions held, on the structure from r²SCAN+rVV10", "program": "dft", "known_error": "In our tests of HSE06 on 19 crystals without moments, the electronic permittivity was typically 2% from the measured one, and at worst 35% too low."}, "notes": ["The indices and the reflectance, at normal incidence, hold well below the gap and above the vibrations, and the polarisability is by Clausius and Mossotti's relation. A single permittivity is a mean over directions, and the single index and the reflectance follow from the mean electronic permittivity. The principal indices are listed lowest first, and the birefringence is their spread.", "Tensors have x along a and y in the plane of a and b, and a Born tensor is that of the atom at its site's listed position, with a row for each direction of the field. An element's sites are numbered in the structure's order.", "The structure's stability wasn't tested in HSE06.", "The remaining notes are on the crystal's structure and ground state.", "The gap in r²SCAN+rVV10 is typically 20 to 30% too narrow, by our tests."], "caution": "Some of these results are doubtful; see the notes after them.", "values": {"electronic_permittivity": 4.43, "refractive_index": 2.1, "principal_refractive_indices": [2.031, 2.138, 2.142], "birefringence": 0.111, "reflectance_below_the_gap": 0.127, "electronic_polarisability_Å3_per_formula_unit": 39.0, "electronic_permittivity_tensor": [[4.13, 0, 0], [0, 4.59, 0], [0, 0, 4.57]], "born_charges_e": [{"site": "Ba1", "mean": 2.7, "tensor": [[2.93, 0, 0.04], [0, 2.53, 0], [-0.14, 0, 2.65]]}, {"site": "Ba2", "mean": 2.69, "tensor": [[2.5, 0, 0], [0, 2.83, 0], [-0.02, 0, 2.75]]}, {"site": "Ba3", "mean": 2.77, "tensor": [[2.64, 0, 0.11], [0, 2.56, 0], [0.29, 0, 3.1]]}, {"site": "B", "mean": 1.49, "tensor": [[-0.28, 0, -0.75], [0, 2.17, 0], [-0.66, 0, 2.57]]}, {"site": "P", "mean": 2.47, "tensor": [[2.4, 0, 0.25], [0, 2.44, 0], [0.23, 0, 2.56]]}, {"site": "S1", "mean": -1.68, "tensor": [[-1.53, 0, -0.7], [0, -1.36, 0], [-0.62, 0, -2.16]]}, {"site": "S2", "mean": -1.92, "tensor": [[-1.29, 0, 0.5], [0, -1.44, 0], [0.35, 0, -3.02]]}, {"site": "S3", "mean": -1.58, "tensor": [[-1.78, 0, 0.17], [0, -1.37, 0], [0.12, 0, -1.61]]}, {"site": "S4", "mean": -1.65, "tensor": [[-1.37, 0.15, 0.06], [0.2, -1.95, -0.27], [0.12, -0.17, -1.64]]}, {"site": "S5", "mean": -1.81, "tensor": [[-1.43, -0.16, -0.26], [-0.18, -2.23, -0.06], [-0.14, -0.2, -1.78]]}]}, "structure": {"cell": {"a": 8.809, "b": 6.583, "c": 21.145}, "sites": [["Ba", "4c", 0.0054, 0.25, 0.1016], ["Ba", "4c", 0.4125, 0.25, 0.7753], ["Ba", "4c", 0.4891, 0.25, 0.076], ["B", "4c", 0.2599, 0.25, 0.2259], ["P", "4c", 0.2401, 0.25, 0.9433], ["S", "4c", 0.0939, 0.25, 0.8685], ["S", "4c", 0.2067, 0.25, 0.3094], ["S", "4c", 0.4655, 0.25, 0.9189], ["S", "8d", 0.213, 0.5023, 0.998], ["S", "8d", 0.2215, 0.5152, 0.6814]], "relaxed_in": "r²SCAN+rVV10", "starting_structure": "a measured one from the Crystallography Open Database"}, "ground_state": {"method": "r²SCAN+rVV10", "program": "dft", "energy_above_hull_meV_per_atom": 0, "magnetic_order": "none"}, "notes_on_the_results": {"notes": ["Those differ slightly, which adds to the error of any difference between the runs, and can by itself fail a check.", "The field's k-mesh was a little too coarse. So HSE06's response is corrected by two thirds of the change that r²SCAN shows from that mesh to a converged one, since HSE06's electronic permittivity changed by about that share in our tests. Uncorrected, the mean electronic permittivity is 4.40."]}, "run_times": {"this_property": ["HSE06 single point (48 atoms, 6 k-points): 61 s on 16 vCPUs (AMD EPYC).", "HSE06 DFPT permittivity and Born charges with their ground state (48 atoms, 6 k-points): 43 min on 32 vCPUs (AMD EPYC).", "r²SCAN DFPT permittivity and Born charges with their ground state (48 atoms, 6 k-points): 4.5 min on 16 vCPUs (AMD EPYC).", "r²SCAN DFPT permittivity and Born charges with their ground state (48 atoms, 12 k-points, further k-points of its own for the field's response): 2.6 min on 16 vCPUs (AMD EPYC).", "Together these used 25 vCPU-hours."]}}